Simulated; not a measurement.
{"formula": "Sc2Rh3Au3", "space_group": "Pmmm", "property": "band gap", "method": {"name": "HSE06, without phonons or spin–orbit coupling", "program": "dft", "known_error": "In our tests HSE06 closed several narrow gaps, of up to 0.3 eV, and an optical one of 0.75 eV. A zero can also be false where the real crystal has a lower symmetry."}, "values": {"band_gap_eV": 0.0, "band_gap_with_spin_orbit_eV": null}, "structure": {"cell": {"a": 4.043, "b": 4.091, "c": 7.784}, "sites": [["Sc", "2q", 0, 0, 0.2365], ["Rh", "1b", 0.5, 0, 0], ["Rh", "1d", 0.5, 0, 0.5], ["Rh", "1e", 0, 0.5, 0], ["Au", "1g", 0, 0.5, 0.5], ["Au", "2t", 0.5, 0.5, 0.2452]], "relaxed_in": "r²SCAN", "starting_structure": "a calculated one from the Alexandria database"}, "ground_state": {"method": "r²SCAN", "program": "dft", "energy_above_hull_meV_per_atom": 0, "band_gap_eV": 0.0, "band_gap_with_spin_orbit_eV": 0.0, "magnetic_order": "none"}, "notes_on_the_results": {"notes": ["HSE06 with spin–orbit coupling wasn't run, since so plain a metal would have no gap with it either."]}, "run_times": {"this_property": ["HSE06 single point with band energies (8 atoms, 128 k-points, bands at 5 k-points): 26 s on 16 vCPUs (AMD EPYC)."]}}